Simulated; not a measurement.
{"formula": "Sc5Ni4Rh", "space_group": "P4/mmm", "property": "relaxed structure and formation energy", "method": {"name": "r²SCAN", "program": "dft", "known_error": "On alloys and other crystals with few anions or none in our tests, it missed measured formation enthalpies by 0.05 eV per atom and volumes by 1.5% on average. Its competing phases and elements may have used any of our builds. Put on one zero, their energies agreed within 0.13 meV per atom in nine of ten, but about one magnetic run in fifty ended in another state."}, "notes": ["A learned potential took the relaxation's first steps, and DFT finished it. No distortion of lower symmetry was looked for, except any that an order of spins or orbitals brings, so the crystal may be unstable against one.", "The hull is built from a list of measured and predicted phases of these elements, in the same method. Most of those were relaxed by a learned potential and then loosely by DFT, which in a few left the potential's cell as it was.", "In our tests the cohesive energies of 22 transition metals missed by 0.4 eV per atom on average, and a compound carries its elements' errors in proportion.", "The states at the Fermi level are averaged over about 0.1 eV.", "A label such as Sc1 counts that element's sites, in the structure's order.", "The formation energy is relative to hcp Sc (ferromagnetic in r²SCAN, unlike the real metal; the moments lower that metal by about 40 meV per Sc atom), ferromagnetic fcc Ni and fcc Rh.", "Our list of phases has no other structure of this formula, so none was compared."], "structure": {"cell": {"a": 3.157, "c": 15.833}, "sites": [["Sc", "1a", 0, 0, 0], ["Sc", "2g", 0, 0, 0.1983], ["Sc", "2g", 0, 0, 0.3966], ["Ni", "2h", 0.5, 0.5, 0.0994], ["Ni", "2h", 0.5, 0.5, 0.2976], ["Rh", "1d", 0.5, 0.5, 0.5]], "relaxed_in": "r²SCAN", "before_relaxation": {"source": "a calculated one from the Alexandria database", "space_group": "P4/mmm", "cell": {"a": 3.142, "c": 16.333}, "sites": [["Sc", "1a", 0, 0, 0], ["Sc", "2g", 0, 0, 0.1978], ["Sc", "2g", 0, 0, 0.3966], ["Ni", "2h", 0.5, 0.5, 0.0989], ["Ni", "2h", 0.5, 0.5, 0.297], ["Rh", "1d", 0.5, 0.5, 0.5]]}}, "values": {"formation_energy_eV_per_atom": -0.584, "energy_above_hull_meV_per_atom": 3, "cohesive_energy_eV_per_atom": 5.0, "band_gap_eV": 0.0, "states_at_fermi_level_per_eV_per_atom": 0.57, "unenhanced_sommerfeld_coefficient_mJ_per_K2_per_mol_of_atoms": 1.34, "density_g_per_cm3": 5.92, "volume_Å3_per_atom": 15.78, "magnetic_order": "none", "dimensions_of_bonding": 3, "is_polar": false, "nearest_neighbours_Å": {"Sc–Ni": 2.73, "Sc–Rh": 2.77}, "neighbours": {"Sc1": "8 Ni at 2.73 Å and 6 Sc (2 at 3.14 and 4 at 3.16 Å)", "Sc2": "8 Ni at 2.73 Å and 6 Sc (2 at 3.14 and 4 at 3.16 Å)", "Sc3": "4 Ni at 2.73 Å, 4 Rh at 2.77 Å and 6 Sc (1 at 3.14, 4 at 3.16 and 1 at 3.27 Å)", "Ni1": "8 Sc at 2.73 Å and 6 Ni (1 at 3.14, 1 at 3.15 and 4 at 3.16 Å)", "Ni2": "8 Sc at 2.73 Å, 5 Ni (1 at 3.14 and 4 at 3.16 Å) and 1 Rh at 3.20 Å", "Rh": "8 Sc at 2.77 Å, 4 Rh at 3.16 Å and 2 Ni at 3.20 Å"}, "lowest_mixture_of_other_formulas": [{"formula": "ScNi", "space_group": "Pm-3m", "share_of_atoms": 0.8, "formation_energy_eV_per_atom": -0.466, "structure_is_from": "the Materials Project"}, {"formula": "ScRh", "space_group": "Pm-3m", "share_of_atoms": 0.2, "formation_energy_eV_per_atom": -1.075, "structure_is_from": "the Materials Project"}], "energy_above_that_mixture_meV_per_atom": 3}, "notes_on_the_results": {"notes": ["The relaxed crystal is itself among the listed phases, one from Alexandria.", "No lower state came from starting with parallel or opposed spins."]}, "run_times": {"relaxation_and_ground_state": ["The learned potential PET-OMat, first guess at the structure, which DFT may not use (10 atoms): 9 s on 4 vCPUs (Intel Xeon).", "r²SCAN single point, 9 runs (10 atoms): from 12 s (50 k-points, spin-polarised) to 32 s (256 k-points, spin-polarised, light settings) on 4 vCPUs (AMD EPYC), summing to 3.4 min.", "r²SCAN single point, 2 runs (20 atoms, 128 k-points, spin-polarised, light settings): 14 s each on 16 vCPUs (AMD EPYC).", "r²SCAN relaxation, 2 runs (10 atoms): 10 s (288 k-points, 5 steps) and 14 s (576 k-points, 4 steps) on 16 vCPUs (AMD EPYC).", "r²SCAN single point with band energies (10 atoms, 324 k-points, bands at 162 k-points): 12 s on 16 vCPUs (AMD EPYC).", "Together these used 31 vCPU-minutes."]}}